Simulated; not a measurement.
{"formula": "LaInF6", "space_group": "Fm-3m", "property": "lattice thermal conductivity", "of": {"temperature_K": 600}, "method": {"name": "the phonons' Boltzmann equation by relaxation times, with three-phonon and isotope scattering, and wave-like tunnelling between branches, on forces from r²SCAN", "program": "The DFT code and phono3py 4.13, with our own scripts for the force constants", "known_error": "In our tests near 300 K, some in PBEsol, crystals that were too anharmonic for this method or had imaginary modes came out at 0.3 to 4 times the measured value."}, "notes": ["The crystal is taken as perfectly ordered, and any mixing of its elements on one kind of site, as in a solid solution, would usually lower the conductivity, and greatly if their masses differ widely.", "The remaining notes are on the crystal's structure and ground state.", "The gap of a halide in r²SCAN is typically 25 to 35% too narrow, by our tests."], "caution": "Some of these results are doubtful; see the notes after them.", "values": {"conductivity_W_per_m_K": null}, "structure": {"cell": {"a": 8.814}, "sites": [["La", "4a", 0, 0, 0], ["In", "4b", 0.5, 0.5, 0.5], ["F", "24e", 0.2644, 0, 0]], "relaxed_in": "r²SCAN", "starting_structure": "a calculated one from the Alexandria database"}, "ground_state": {"method": "r²SCAN", "program": "dft", "energy_above_hull_meV_per_atom": 93, "magnetic_order": "none"}, "notes_on_the_results": {"notes": ["The conductivity isn't settled, since the fitted force constants give imaginary phonons, among them one of 9i cm⁻¹ at Γ, with 100% of its kinetic energy on F, which may be the fit's error or a real instability.", "With the imaginary modes simply left out, phono3py gives 0.67 W/(m K) at 600 K, as a mean over directions. That is by relaxation times and tunnelling, and without four-phonon scattering. It may be far off, and counts as no value. In our test in DFT, five real crystals with modes of up to 110i cm⁻¹ came out at 0.3 to 1.9 times their measured conductivities.", "Its harmonic spectrum, by frozen waves, leaves it unsettled whether any mode is imaginary. The lowest came out at 4i cm⁻¹ at Γ."]}, "run_times": {"this_property": ["Drawing of randomly displaced supercells: 1 s on 4 vCPUs (AMD EPYC).", "r²SCAN single point, 54 runs: from 7 s (24 atoms, 4 k-points) to 21 s (40 atoms, 4 k-points) on 4 vCPUs (AMD EPYC), summing to 13 min.", "r²SCAN single point, 12 runs (40 atoms): from 7 s (2×2×2 k-mesh) to 15 s (12 k-points) on 16 vCPUs (AMD EPYC), summing to 2.0 min.", "r²SCAN DFPT permittivity and Born charges with their ground state (8 atoms, 4×4×4 k-mesh, further k-points of its own for the field's response): 13 s on 4 vCPUs (AMD EPYC).", "phono3py, harmonic phonons, after a fit of force constants to given forces (8 atoms, 1,331 q-points): 8 s on 16 vCPUs (AMD EPYC).", "phono3py, phonon Boltzmann transport by relaxation times with three-phonon scattering, after a fit of force constants to given forces (8 atoms, 1,331 q-points): 24 s on 16 vCPUs (AMD EPYC).", "Together these used 92 vCPU-minutes."]}}